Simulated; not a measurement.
{"title": "Selective deposition: MoF₆ [molybdenum hexafluoride] on a layer of the inhibitor Si(nPr)(OMe)₃ [trimethoxy(propyl)silane] on bare W(110)", "layer": {"each_molecule_binds_by": "Si(nPr)(OMe)₃ → SiC₅H₁₃O₂* + CH₂O* + ½ H₂", "molecules_in_the_full_cell": 3, "molecules_per_nm2": 2.0, "note": "The layer is taken as given here, whether or not it would form and last at a process's temperature."}, "notation": "A star marks what is bound to the surface, and an inhibitor's group is written as its formula in square brackets.", "series": [{"series": "Selective deposition: MoF₆ [molybdenum hexafluoride] on a layer of Si(nPr)(OMe)₃ [trimethoxy(propyl)silane] on each surface", "what_changes": "the surface"}, {"series": "Selective deposition: each precursor on a layer of Si(nPr)(OMe)₃ [trimethoxy(propyl)silane] on bare W(110)", "what_changes": "the precursor"}, {"series": "Selective deposition: MoF₆ [molybdenum hexafluoride] on a layer of each inhibitor on bare W(110)", "what_changes": "the inhibitor"}], "method": {"slab": "The slab was cut from the bulk crystal, with 4 atomic layers. The lowest 2 are held at the bulk's places. Its pattern was then repeated in a wider cell. Learned potentials proposed the layer's packing. For this record DFT relaxed all but the 42 held atoms of the slab's 159 (W₈₄Si₃C₁₈H₄₅O₉), in a periodic cell of 12.94 by 12.94 Å at 118° (1.48 nm²) that is 27.5 Å high. Those atoms and that height are the full layer's.", "dft": "Plane-wave PAW DFT, with a cutoff of 570 eV (around which the plane waves fade out), a 2×2 mesh of k-points shifted from Γ by 0.5 and 0.5 of a step, Gaussian smearing of 0.2 eV and a dipole correction. Each gas is one molecule in a box, at the same cutoff. Structures were converged on r²SCAN+rVV10's own forces, to 0.05 eV/Å, or at worst 0.1, unless a doubt says otherwise, by our optimiser, in which a learned potential only chooses the next point. Each energy is then a single point with a search for lower electronic states, magnetic ones included. The values in optB88-vdW and rev-vdW-DF2 are such single points on r²SCAN+rVV10's structures, and not those methods' own minima or saddles.", "search": "The structures were proposed by the potential PET-MAD (PET-MAD-S 1.6, learned from r²SCAN without spin), with D3(BJ) added. For binding, the whole precursor was dropped on the layer from up to 32 starts, and the lowest were briefly annealed with the layer. A reaction's own start counts as bound too, unless the potential's way in to it has a hump that would hinder it. A lower start behind such a hump is noted, or listed as a reaction if it binds by over 1.8 eV. Each search's energies count from the lowest, in DFT, of a few forms of the layer alone, among them any lower one that it had itself made. These reactions were searched, unless a note says otherwise: the sort that is fastest on the clean face and up to two others, at the roomiest places that the layer leaves, and the likeliest of a few sorts of attack on the inhibitor. For each, the precursor was lowered into the layer from up to 32 starts, held with its bonds half made, and annealed. The lowest structures were climbed to saddles, or scanned along those bonds. Where the top was low, the precursor was also drawn back out by stages, to look for a higher point on its way in. DFT then converged the best path's top and its products, but didn't follow the path between them. A saddle has a negative curvature in DFT along the reacting bonds, and may have soft unstable motions besides. Where none was reached, the top is a structure that springs held, without the springs' energy, which can lie above or below the true saddle. Where the way in has a top too, the values are for the one whose free energy at 500 K is estimated to be higher, and each rate takes whichever is higher by its own method and temperature. A second learned potential also annealed some of the best structures, and its structure is used where DFT found that clearly lower. A lower pose or path, or another reaction altogether, may exist.", "warnings": "The optimiser's points go through the program's interface for dynamics, which can warn of a trajectory's energy whenever the search jumps to an unrelated structure. A real change of electronic state at a given structure shows against its single point, and is then listed as a doubt.", "states": "All of these are r²SCAN+rVV10's, unless a key names another method. An atom's number is its place in the cell, and a bonded neighbour is any atom within about 1.3 times the sum of the covalent radii, which at a saddle can be a mere contact. Energies count from the surface before the step, with any arriving gas far away. Atoms' moments are Hirshfeld's. The dipole is the whole cell's, and is positive where its positive end is on top. The room above a site is the mean distance to the inhibitors' nearest heavy atom from points 1.5, 3 and 4.5 Å above it, each counted up to 6 Å. Positions are those of the precursor and the atoms that hold it, with the vacuum along +z.", "rates": "Rates are by transition-state theory, from each named method's energies on r²SCAN+rVV10's structures, with a value for each temperature. The spread is the range of the methods' logarithms. rev-vdW-DF2 and optB88-vdW are close kin, so their agreement shows little. Gases are ideal, with their translation, rigid rotation, symmetry number and spin. Estimated vibrations come from a rule of ours, which turns a gas's rigid motions into soft vibrations and is fitted to calculated ones, so their prefactors are only typical ones. On 919 calculated states, most of them outside that fit, it misses the free energy's thermal part by 12% on average (about 13-fold in a rate at 280 °C), and by far more with bulky ligands, so it's shifted to match a like calculated state where there is one. Every site is taken to cover 0.2 nm², to match the calculated one, to ignore its neighbours and to trap each molecule that strikes it while it's empty. Desorption follows from that by detailed balance. “At once” marks a constant over kT/h, about 10¹³ s⁻¹, where this theory fails and no spread is given. A reaction's rate is how fast an unreacted site is converted for good, if that were its only reaction. A product can fall back until its by-product leaves, or until a further step uses it up, which is assumed to take a second. Only the time that a site spends unreacted is counted, so a rate can exceed that step's. A reaction with no barrier, whose product lies below the bound molecule, is taken straight from the gas, with no wait as that molecule, so its rate is an upper limit. The rate includes the wait for a molecule, so it can't exceed the collisions, and methods that all reach that limit may still differ on the barrier. Tunnelling, other conformers and a weakly bound molecule's free gliding are left out, so the spread isn't the whole error. These are single steps on an ideal face, and not rates of growth."}, "known_errors": ["This method's transition states missed our check against measurements: r²SCAN+rVV10 put 18 of 19, mostly of small molecules on silicon and metals, lower against the gas than experiments do, and was off by 0.38 eV on average (76% of their mean size, or 3.7 decades in a rate at 250 °C), and rev-vdW-DF2 by 0.30 eV (59%). A second check judged r²SCAN+rVV10's mean errors by pass marks that we fixed beforehand. Its measurements are mostly of small molecules, and its desorptions mostly of weakly bound ones, near 200 K. The 55 free-energy barriers to desorption from metals were 22% off, mostly too high, which passes, but is no better than guessing one value for all (rev-vdW-DF2 was 30% off, mostly too low, and misses). Without Au and Ag r²SCAN+rVV10's error is 32%, which would miss. The 31 on bare oxides and graphite were 18% off, which passes (rev-vdW-DF2 was 29% off, and misses). The 20 prefactors of desorption were 1.5 decades off, mostly too high, which only just passes, but is no better than guessing one value for all. The 16 free-energy barriers to a first reaction on metals were 26% off, mostly too low, which misses (rev-vdW-DF2 was 26% off, mostly too low, and misses). The 14 free-energy barriers to a layer's decomposition on metals were 51% off, mostly too high, which misses, and is no better than guessing one value for all (rev-vdW-DF2 was 50% off, and misses). The worst was four times too high, in a perfect layer that left its fragments no free site, and 3 more layers gave no value. The 10 chances that a precursor reacts at a collision were 4.2 decades off, too high in 8, which misses, and is no better than guessing one value for all (rev-vdW-DF2 was 4.0 decades off, too high in 8, and misses). About half of those references are our estimates from the dose that saturates a face, whereas the calculation is for its best site. The 12 chances that H₂ or CH₄ reacts at a collision with a metal were 1.6 decades off, too high in 12, which passes (rev-vdW-DF2 was 1.0 decades off, too high in 10, and passes). The 43 full layers' densities were 27% off, which misses. On metals the outcome was right for 42 of 43 molecules that react on heating, and 18 of 27 that leave whole, which misses. Another 5 of its slowest cases hadn't ended. No rate was checked for a precursor of Mo, Ru or Hf, on a native oxide, or for any precursor on a layer.", "The layer is one packing in a small periodic cell, on an ideal slab, and a missing molecule repeats in every cell. A real layer has a range of gaps, and boundaries and dirt, and can spread aside to make room. A co-reactant can also change it, as by hydrolysing a silane's remaining ligands. So these numbers don't say whether a real film grows. No barrier in a layer has been checked against a measurement.", "Forty cases on layers were searched again, from another seed and with twice the effort. In r²SCAN+rVV10, 76 bound states moved by 0.06 eV on average (5% of the binding), and three were lower by 0.2 to 0.9 eV. 126 reactions' tops moved by 0.15 eV (13% of their mean distance from the gas's level): 12 were lower by 0.2 to 1.3 eV, and 14 higher by 0.2 to 1.0. So the fastest rate at 250 °C moved over a hundredfold on 17 of 75 faces. Both searches share their potentials and their rules for sites, and can miss the same path.", "Outside the rates, energies are electronic ones, extrapolated to no smearing, with no zero-point, thermal or entropy terms and no spin–orbit coupling. They hold for this slab and coverage, and the slab's size wasn't varied for this case.", "These are calculated steps on ideal slabs, and no forecast of whether or where a film grows, even where the methods agree. A rule that we built on such steps called 22 of 50 published cases of selective deposition rightly (44%), where always saying “no selectivity” gets 25."], "on_the_full_layer": {"the_layer_alone": {"room_above_the_roomiest_site_Å": 2.2, "work_function_eV": 2.89, "dipole_e_Å": 1.77}, "binding": {"doubts": ["Some of these results are doubtful; see the notes after them."], "value": {"quantity": "adsorption energy of the whole precursor, which is negative where it binds", "eV": {"r²SCAN+rVV10": -2.29, "optB88-vdW": -2.21, "rev-vdW-DF2": -1.9}, "agreement": "The slab's 3 methods with dispersion agree on the sign, and span 0.39 eV, or 17% of r²SCAN+rVV10's value."}, "held_by": "the charge that it has traded with the surface, with no bond or hydrogen bond, going by distances", "shortest_distances_Å": {"its F to an inhibitor's H": 2.0}, "height_of_its_Mo_above_the_undisturbed_layer's_highest_heavy_atom_Å": -0.4, "bader_charge_of_the_bound_molecule_e": -0.98, "notes_on_the_results": {"doubts": ["The bound precursor is partly or wholly an ion, with no bond to the face or the layer. Such ions repel, so this binding holds only for about one to a cell, and doesn't show that they would fill the sites. No hybrid checked that transfer of charge, which semilocal functionals tend to overstate."]}}, "reactions": [{"sort": "scission of its Mo–F bond", "equation": "MoF₆ → MoF₅* + F*"}, {"sort": "the reaction of a pose as DFT relaxed it", "equation": "MoF₆ → its products* (Mo–F parted)", "outcome": "A pose that the learned potential had reached from the gas, with springs keeping the precursor whole, reacted as DFT relaxed it. No barrier before that pose was searched for.", "doubts": ["Some of these results are doubtful; see the notes after them."], "values": [{"quantity": "reaction energy with all the products on the surface, from the layer and the gas apart", "eV": {"r²SCAN+rVV10": -2.87, "optB88-vdW": -2.57, "rev-vdW-DF2": -2.14}, "agreement": "The slab's 3 methods with dispersion agree on the sign, and span 0.73 eV, or 25% of r²SCAN+rVV10's value."}], "states": [{"state": "the products on the surface", "energy_eV": -2.87, "height_of_its_Mo_above_the_undisturbed_layer's_highest_heavy_atom_Å": -2.3, "bonded_neighbours_Å": {"Mo160": "F165 1.89, F164 1.90, F166 1.93, F161 1.93, F163 2.21, O107 2.00"}, "bader_charges_e": {"Mo160": 2.55}, "moments_muB": {"cell": 1.72, "Mo160": 1.47}, "work_function_eV": 4.04, "dipole_e_Å": 0.82}], "positions_Å": {"the products on the surface": "W67 -0.72 10.94 12.74; W84 -3.48 12.50 12.74; O107 -2.96 9.44 14.65; Mo160 -3.39 10.48 16.30; F161 -5.28 10.58 15.90; F162 -0.81 10.93 14.63; F163 -3.33 12.10 14.80; F164 -3.38 11.91 17.55; F165 -3.84 8.89 17.23; F166 -1.57 10.17 16.88"}, "notes_on_the_results": {"doubts": ["The search moved inhibitors by up to 2.5 Å across the face, and the energies include that. No barrier to those moves was calculated, so the layer may block more than this shows."]}}], "not_searched": ["No further reaction was searched, since in the learned potential the precursor reacts freely with the face itself."], "rates": {"celsius": [250, 400, 550], "gas_pressure_Pa": 10, "log10_collisions_with_a_site_per_second": [4.2, 4.1, 4.1], "the_whole_molecule": {"vibrations": "estimated", "entropy_of_adsorption_J_per_mol_K_at_400_C_and_1_bar": -142, "desorption": {"log10_prefactor_per_second_at_400_C": 15.3, "arrhenius_activation_energy_eV_at_400_C": {"r²SCAN+rVV10": 2.14, "rev-vdW-DF2": 1.76, "optB88-vdW": 2.07}, "log10_rate_constant_per_second": {"r²SCAN+rVV10": [-5.3, -0.7, 2.2], "rev-vdW-DF2": [-1.6, 2.2, 4.6], "optB88-vdW": [-4.6, -0.2, 2.6], "spread": [3.7, 2.9, 2.4]}}, "log10_share_of_sites_taken_if_it_did_not_react": {"r²SCAN+rVV10": [0.0, 0.0, 0.0], "rev-vdW-DF2": [0.0, 0.0, -0.6], "optB88-vdW": [0.0, 0.0, 0.0], "spread": [0.0, 0.0, 0.6]}}, "reactions": [{"equation": "MoF₆ → MoF₅* + F*"}, {"equation": "MoF₆ → its products* (Mo–F parted)", "note": "No barrier was found on the path to its product, so its rate is an upper limit.", "vibrations": "estimated", "log10_chance_that_a_colliding_molecule_reacts_before_it_leaves": {"r²SCAN+rVV10": [0.0, 0.0, -0.2], "rev-vdW-DF2": [0.0, -1.4, -4.2], "optB88-vdW": [0.0, 0.0, -1.5], "spread": [0.0, 1.4, 4.0]}, "log10_rate_per_site_per_second_if_it_were_the_only_reaction": {"r²SCAN+rVV10": [4.2, 4.1, 3.9], "rev-vdW-DF2": [4.2, 2.7, -0.1], "optB88-vdW": [4.2, 4.1, 2.6], "spread": [0.0, 1.4, 4.0]}}]}}, "on_the_layer_with_one_molecule_missing": {"the_layer_alone": {"room_above_the_roomiest_site_Å": 4.3, "work_function_eV": 3.3, "dipole_e_Å": 1.42}, "binding": {"value": {"quantity": "adsorption energy of the whole precursor, which is negative where it binds", "eV": {"r²SCAN+rVV10": -4.17, "optB88-vdW": -3.62, "rev-vdW-DF2": -3.26}, "agreement": "The slab's 3 methods with dispersion agree on the sign, and span 0.91 eV, or 22% of r²SCAN+rVV10's value."}, "held_by": "bonding of its F to the face's W", "shortest_distances_Å": {"its F to the face's W": 2.07}, "height_of_its_Mo_above_the_undisturbed_layer's_highest_heavy_atom_Å": -1.7, "bader_charge_of_the_bound_molecule_e": -1.65, "notes_on_the_results": {"doubts": ["The search met a form of the layer that lies 0.20 eV below the one that it was given, and its energies count from that."]}}, "reactions": [{"sort": "scission of its Mo–F bond", "equation": "MoF₆ → MoF₅* + F*, where the product has changes beyond this equation (1 more F parted from the Mo)"}, {"sort": "the reaction of a pose as DFT relaxed it", "equation": "MoF₆ → its products* (Mo–F parted)", "outcome": "A pose that the learned potential had reached from the gas, with springs keeping the precursor whole, reacted as DFT relaxed it. No barrier before that pose was searched for.", "values": [{"quantity": "reaction energy with all the products on the surface, from the layer and the gas apart", "eV": {"r²SCAN+rVV10": -5.6, "optB88-vdW": -4.98, "rev-vdW-DF2": -4.75}, "agreement": "The slab's 3 methods with dispersion agree on the sign, and span 0.85 eV, or 15% of r²SCAN+rVV10's value."}], "states": [{"state": "the products on the surface", "energy_eV": -5.6, "height_of_its_Mo_above_the_undisturbed_layer's_highest_heavy_atom_Å": -3.1, "bonded_neighbours_Å": {"Mo135": "F139 1.93, F138 2.02, F136 2.02, F137 2.06, F140 2.06, W81 2.64, W77 2.65, W76 2.92, W82 3.00"}, "bader_charges_e": {"Mo135": 1.73}, "moments_muB": {"cell": 0.98, "Mo135": 0.93}, "work_function_eV": 4.0, "dipole_e_Å": 0.85}], "positions_Å": {"the products on the surface": "W76 10.22 1.65 12.74; W77 9.97 4.39 12.65; W80 12.91 -0.04 12.80; W81 12.82 2.68 12.69; W82 12.53 5.40 12.74; Mo135 11.34 3.48 14.72; F136 13.13 2.55 14.82; F137 10.27 1.72 14.85; F138 9.55 4.41 14.76; F139 11.38 3.50 16.65; F140 12.37 5.27 14.84; F141 12.74 -0.05 14.69"}, "notes_on_the_results": {"doubts": ["The search met a form of the layer that lies 0.20 eV below the one that it was given, and its energies count from that."]}}], "not_searched": ["No further reaction was searched, since in the learned potential the precursor reacts freely with the face itself."], "note_on_the_rates": "The bound precursor hardly leaves at these temperatures, so its metal is taken up however slowly it then reacts.", "rates": {"celsius": [250, 400, 550], "gas_pressure_Pa": 10, "log10_collisions_with_a_site_per_second": [4.2, 4.1, 4.1], "the_whole_molecule": {"vibrations": "estimated", "entropy_of_adsorption_J_per_mol_K_at_400_C_and_1_bar": -166, "desorption": {"log10_prefactor_per_second_at_400_C": 16.6, "arrhenius_activation_energy_eV_at_400_C": {"r²SCAN+rVV10": 4.06, "rev-vdW-DF2": 3.14, "optB88-vdW": 3.51}, "log10_rate_constant_per_second": {"r²SCAN+rVV10": [-22.6, -13.8, -8.3], "rev-vdW-DF2": [-13.8, -7.0, -2.7], "optB88-vdW": [-17.2, -9.7, -4.9], "spread": [8.8, 6.8, 5.6]}}, "log10_share_of_sites_taken_if_it_did_not_react": {"r²SCAN+rVV10": [0.0, 0.0, 0.0], "rev-vdW-DF2": [0.0, 0.0, 0.0], "optB88-vdW": [0.0, 0.0, 0.0], "spread": [0.0, 0.0, 0.0]}}, "reactions": [{"equation": "MoF₆ → MoF₅* + F*, where the product has changes beyond this equation (1 more F parted from the Mo)"}, {"equation": "MoF₆ → its products* (Mo–F parted)", "note": "No barrier was found on the path to its product, so its rate is an upper limit.", "vibrations": "estimated", "log10_chance_that_a_colliding_molecule_reacts_before_it_leaves": {"r²SCAN+rVV10": [0.0, 0.0, 0.0], "rev-vdW-DF2": [0.0, 0.0, 0.0], "optB88-vdW": [0.0, 0.0, 0.0], "spread": [0.0, 0.0, 0.0]}, "log10_rate_per_site_per_second_if_it_were_the_only_reaction": {"r²SCAN+rVV10": [4.2, 4.1, 4.1], "rev-vdW-DF2": [4.2, 4.1, 4.1], "optB88-vdW": [4.2, 4.1, 4.1], "spread": [0.0, 0.0, 0.0]}}]}}, "run_times": ["annealing of the layer with the learned potential PET-MAD and D3(BJ), 2 runs (134 to 159 atoms): 499 to 557 s each on 16 vCPUs (AMD EPYC).", "search for the precursor's poses on the layer with the learned potential PET-MAD and D3(BJ), 2 runs (141 to 166 atoms): 594 to 756 s each on 16 vCPUs (Intel Xeon).", "search for the precursor's reaction in the layer with the learned potential PET-MAD and D3(BJ), 2 runs (141 to 166 atoms): 1,974 to 2,588 s each on 16 vCPUs (Intel Xeon).", "r²SCAN+rVV10 relaxation of a molecule in the DFT code, with the learned potential PET-MAD choosing the steps (7 atoms): 32 s on 8 vCPUs (AMD EPYC).", "r²SCAN+rVV10 single point of a molecule in the DFT code, with a search for lower electronic states (7 atoms): 32 s on 8 vCPUs (AMD EPYC).", "r²SCAN+rVV10 relaxation, with the learned potential PET-MAD choosing the steps, 15 runs (134 to 166 atoms): 97 to 2,102 s each on 16 vCPUs (AMD EPYC, Intel Xeon).", "anneals by molecular dynamics, and relaxations with a learned potential, and not DFT, 5 runs (141 to 166 atoms): 151 to 224 s each on one shared H100.", "a run of the DFT code that needed more memory (166 atoms): 958 s on 16 vCPUs (AMD EPYC).", "r²SCAN+rVV10 single point, with a search for lower electronic states, 7 runs (141 to 166 atoms): 466 to 5,893 s each on 32 vCPUs (AMD EPYC, Intel Xeon).", "r²SCAN+rVV10 relaxation, with the learned potential PET-MAD choosing the steps, 5 runs (141 to 166 atoms): 440 to 4,359 s each on 32 vCPUs (AMD EPYC, Intel Xeon).", "r²SCAN+rVV10 single point, with a search for lower electronic states, 9 runs (134 to 166 atoms): 1,157 to 4,126 s each on 16 vCPUs (AMD EPYC, Intel Xeon).", "r²SCAN+rVV10 search for a saddle in the DFT code, with the learned potential PET-MAD choosing the steps, 3 runs (141 to 166 atoms): 2,977 to 5,637 s each on 16 vCPUs (Intel Xeon).", "r²SCAN+rVV10 search for a saddle in the DFT code, with the learned potential PET-MAD choosing the steps (166 atoms): 2,562 s on 32 vCPUs (AMD EPYC).", "rev-vdW-DF2 single point, with a search for lower electronic states, 3 runs (134 to 159 atoms): 825 to 1,591 s each on 16 vCPUs (AMD EPYC, Intel Xeon).", "optB88-vdW single point, with a search for lower electronic states, 3 runs (134 to 159 atoms): 1,142 to 2,244 s each on 16 vCPUs (Intel Xeon).", "rev-vdW-DF2 single point of a molecule in the DFT code, with a search for lower electronic states (7 atoms): 16 s on 8 vCPUs (AMD EPYC).", "optB88-vdW single point of a molecule in the DFT code, with a search for lower electronic states (7 atoms): 19 s on 8 vCPUs (AMD EPYC).", "rev-vdW-DF2 single point, with a search for lower electronic states, 7 runs (141 to 166 atoms): 295 to 782 s each on 32 vCPUs (AMD EPYC, Intel Xeon).", "optB88-vdW single point, with a search for lower electronic states, 7 runs (141 to 166 atoms): 199 to 699 s each on 32 vCPUs (AMD EPYC, Intel Xeon)."]}